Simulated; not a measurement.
{"formula": "Cr2O3", "space_group": "R-3c", "property": "relaxed structure and ground state", "method": {"name": "PBE+D3", "program": "dft", "in_general": "The crystal is relaxed with density functional theory in a plane-wave PAW code, using PBE+D3, with spin. That is PBE, a GGA functional, with the D3(BJ) correction for dispersion forces. DFT starts from a learned potential's guess (PET-MAD or PET-OMat) where that lies near the starting structure, and from the starting structure too where the guess goes far. A few collinear magnetic orders are tried wherever a moment survives, and the relaxation keeps the starting symmetry unless such an order lowers it. All this is at 0 K, for perfectly ordered crystals, without zero-point energy, spin–orbit coupling or a Hubbard U."}, "values": {"volume_Å3_per_atom": 9.55, "density_g_per_cm3": 5.29, "formation_energy_eV_per_atom": -1.99, "band_gap_eV": 1.59, "least_direct_gap_eV": 1.64, "magnetic_order": "antiferromagnetic", "net_spin_moment_μB_per_formula_unit": 0.0, "largest_atomic_spin_moment_μB": 2.19}, "structure": {"cell": {"a": 4.905, "c": 13.749}, "sites": [["Cr", "12c", 0, 0, 0.155], ["O", "18e", 0.3129, 0, 0.25]], "relaxed_in": "PBE+D3", "starting_structure": "a measured one from the Crystallography Open Database", "before_relaxation": {"space_group": "R-3c", "cell": {"a": 4.957, "c": 13.592}, "sites": [["Cr", "12c", 0, 0, 0.1525], ["O", "18e", 0.3057, 0, 0.25]]}}, "measured": ["Measured at an unlisted temperature: a = 4.957 Å and c = 13.592 Å (Sawada, Materials Research Bulletin, 1994; COD 9015000). The relaxed volume is 1.0% smaller. In the measured cell, the relaxed fractional coordinates put every atom within 0.04 Å of its measured place."], "notes_on_the_results": {"notes": ["Relaxed Cr₂O₃: space group R-3c, 10 atoms in the primitive cell, 9.55 Å³ per atom, 5.29 g/cm³", "Neighbours: Cr has 6 O (3 at 1.95 and 3 at 2.02 Å) [CrO₆ octahedron, angles 83 to 97°]. O has 4 Cr (2 at 1.95 and 2 at 2.02 Å). The shortest Cr–Cr distance is 2.61 Å.", "Formation energy: −1.990 eV per atom, from antiferromagnetic bcc Cr (space group Im-3m) and O₂ molecules.", "Magnetism: antiferromagnetic, with no net moment. Spins are opposed in all of the Cr–Cr pairs at 2.61 Å and in all at 2.85 Å. The spins form alternating (012) layers, 1.4 to 2.2 Å apart. The moments within atomic spheres, whose radii are about 0.4 of each atom's shortest bond and so grow with it, are Cr ±2.19 μB.", "This is the lowest state found from 12 collinear starts. On the structure relaxed from parallel spins, rougher runs with fewer k-points give the states these energies in meV per Cr, by the share of Cr–Cr pairs that are opposed: this order (all at 2.71 Å, all at 2.93 Å and none at 3.66 Å), −97; all at 2.71 Å, 2/3 at 2.93 Å and 1/3 at 3.66 Å, −68; all at 2.71 Å, half at 2.93 Å and half at 3.66 Å, −51; none at 2.71 Å, all at 2.93 Å and all at 3.66 Å, −44; parallel, 0. With each relaxed and with the full k-points, this state lies 137 meV per Cr below parallel spins. The list leaves out further states, from −38 up.", "Band gap (PBE+D3): 1.59 eV, indirect, from a point near k = (0.22, 0.22, 0) to a point near k = (0.04, 0, 0.78). The least direct gap is 1.64 eV, at a point near k = (0, 0.35, 0.79). Here k is in the reciprocal axes of the conventional cell."]}, "run_times": {"this_calculation": ["PBE+D3 single point, 17 runs: from 2 s (10 atoms, 5×5×5 k-mesh, light settings) to 19 s (10 atoms, 8×8×8 k-mesh, spin-polarised) on 4 vCPUs, summing to 2.0 min.", "PBE+D3 relaxation, 2 runs (10 atoms, spin-polarised): 26 s (6×6×6 k-mesh, 6 steps) and 38 s (98 k-points, 7 steps) on 4 vCPUs.", "PBE+D3 relaxation (20 atoms, 60 k-points, spin-polarised, 7 steps): 23 s on 16 vCPUs (Intel Xeon).", "PBE+D3 single point with band energies, 2 runs (10 atoms, 432 k-points, spin-polarised): 26 s (bands at 56 k-points) and 31 s (bands at 92 k-points) on 4 vCPUs (Intel Xeon).", "s-dftd3, D3 dispersion energies at several volumes (10 atoms): 1 s on 4 vCPUs (AMD EPYC).", "Together these used 22 vCPU-minutes."]}}